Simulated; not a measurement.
{"material": "amorphous Si₆₇B₂₁H₁₂ at 2.285 g/cm³", "family": "covalent amorphous films", "design": {"base": "Si", "second": "H", "second_percent": 12, "third": "B", "third_percent": 21, "fourth": null, "fourth_percent": 0, "packing": 100}, "nominal_atomic_percent": {"B": 21.0, "H": 12.0, "Si": 67.0}, "method": "One cell of this glass, which learned potentials quenched from the melt and DFT then relaxed. One cell's values scatter about the glass's. Springs hindered gas molecules from forming while it was hot, and where there is Si they also hinder any O from bonding to C or H. The density is an input. So fast a quench leaves far more dangling bonds than a real film has, and the composition may really crystallise or unmix. VASP then calculated the cells in r²SCAN+rVV10 at one k-point, without spin. A cell counts as relaxed if no force is over 0.15 eV/Å. A learned potential proposes how the ions follow a strain or a field, and directions in which it slides are pinned. That can leave one cell's modulus a fifth too high. The moduli are Voigt's averages, an upper bound. Neighbours are counted within 0.4 Å of the sum of their covalent radii but not across four-membered rings, and their means are over the atoms other than hydrogen. The mean bond length averages each kind of bond's median, and leaves out bonds to hydrogen. The formation energy is from the elements' crystals and molecules, whose runs had their own cutoff and k-meshes, with no correction. The electrons' responses are plain r²SCAN's. The spectrum is of independent electrons on a finer mesh, with the empty bands raised by HSE06's shift. The index is at 633 nm, from ε∞ in a finite field, with that spectrum's dispersion. A defect's absorption can pull a cell's index below √ε∞.", "check_against_measurements": {"summary": "Against measurements on deposited films, at their measured densities, this method's mean error, and its root-mean-square error in a change, were: Young's modulus 15% high and 31% (9 cases, and 4 with no value); index 31% high and 76% (10 cases, and 7 with no value); dielectric constant κ 4% low and 23% (13 cases, and 1 with no value). Over amorphous materials of all sorts, they were 1% high and 2% for 50 bond lengths, and 1% high and 13% for 53 coordination numbers. The index did no better than predicting no change. No formation energy or thermal conductivity was compared.", "properties": {"Young's modulus": {"bar": "missed, with an error in a change of 31%, against a bar of 22% and 143% for predicting no change", "least_change_taken_as_resolved": "37%"}, "dielectric constant κ": {"bar": "missed, with an error in a change of 23%, against a bar of 15% and 40% for predicting no change", "least_change_taken_as_resolved": "27%"}, "mean bond length": {"bar": "missed, with an error in a change of 2.7% among films, against a bar of 2% and 22% for predicting no change", "least_change_taken_as_resolved": "4%"}, "mean coordination number": {"bar": "missed, with an error in a change of 13% (15% among films), against a bar of 10% and 69% for predicting no change", "least_change_taken_as_resolved": "17%"}}, "failed": {"refractive index": "an error in a change of 76%, against a bar of 3.5% and 18% for predicting no change"}}, "atoms_in_the_cell": {"B": 23, "H": 13, "Si": 74}, "density_g_per_cm3": 2.285, "youngs_modulus_gpa": 119.595, "mean_coordination": 4.33, "mean_bond_length_angstrom": 2.213, "formation_energy_ev_per_atom": 0.286, "pressure_gpa": -0.258, "bulk_modulus_gpa": 73.941, "shear_modulus_gpa": 48.599, "failures": [], "structure_from_the_learned_potential": {"cubic_cell_side_angstrom": 11.936, "positions_angstrom": {"B": [[0.771, 9.728, 4.073], [5.592, 7.274, 4.899], [11.25, 9.824, 7.102], [11.142, 6.8, 10.6], [1.936, 7.275, 10.739], [10.129, 1.678, 10.31], [11.683, 10.903, 1.229], [5.905, 10.09, 7.903], [10.904, 3.077, 10.685], [0.791, 5.925, 10.815], [1.822, 6.344, 0.324], [1.826, 10.772, 4.927], [9.773, 3.316, 4.147], [1.983, 9.025, 5.073], [5.47, 9.009, 4.897], [0.04, 8.488, 10.541], [2.832, 1.771, 8.236], [0.602, 7.172, 9.662], [11.819, 1.652, 10.018], [9.646, 3.155, 9.511], [6.079, 1.431, 2.192], [5.598, 8.184, 3.384], [1.235, 11.387, 0.444]], "H": [[11.034, 7.846, 11.364], [11.36, 8.867, 7.83], [6.663, 6.92, 5.291], [8.16, 8.002, 7.05], [6.694, 8.319, 2.927], [5.53, 6.854, 3.667], [5.705, 9.129, 7.22], [10.416, 4.287, 4.457], [10.197, 6.931, 6.432], [2.1, 10.543, 0.378], [0.689, 8.781, 11.527], [6.459, 9.561, 5.289], [3.81, 10.532, 6.809]], "Si": [[11.782, 1.085, 6.472], [3.653, 7.954, 9.752], [0.929, 2.379, 8.401], [9.365, 6.469, 9.613], [3.231, 4.961, 0.911], [3.358, 6.516, 7.83], [3.234, 4.246, 5.178], [8.232, 4.453, 9.992], [10.881, 9.406, 5.154], [7.67, 7.902, 10.308], [3.28, 2.213, 6.338], [3.383, 11.802, 4.007], [9.783, 2.025, 5.77], [0.882, 4.288, 5.223], [4.975, 0.987, 5.395], [11.097, 10.277, 10.114], [6.91, 1.576, 8.445], [6.326, 11.811, 6.917], [9.248, 1.194, 8.578], [7.316, 11.635, 10.23], [2.473, 11.728, 8.681], [3.837, 2.778, 9.683], [7.108, 2.082, 0.581], [7.644, 9.796, 8.836], [2.234, 7.873, 1.608], [4.286, 10.219, 9.179], [1.103, 2.396, 2.68], [6.678, 3.997, 8.259], [2.152, 1.136, 0.999], [3.926, 6.415, 5.533], [0.981, 10.993, 6.91], [8.894, 0.708, 11.587], [11.043, 7.24, 2.338], [9.767, 10.708, 8.212], [2.332, 7.317, 3.995], [0.228, 6.249, 4.157], [5.329, 6.139, 0.898], [8.986, 6.775, 7.284], [6.605, 2.02, 4.053], [3.732, 9.714, 5.595], [5.092, 11.323, 11.078], [8.002, 4.793, 6.511], [10.471, 3.76, 0.575], [10.641, 0.128, 2.504], [11.855, 11.586, 4.504], [6.636, 11.487, 2.413], [5.683, 1.615, 10.648], [0.744, 3.879, 10.374], [11.64, 5.809, 0.606], [0.133, 4.394, 7.42], [0.578, 7.841, 5.888], [4.695, 4.933, 9.049], [1.329, 1.991, 4.95], [0.857, 11.875, 10.439], [8.831, 8.9, 4.207], [7.857, 4.029, 4.184], [4.942, 10.188, 3.321], [4.557, 8.319, 1.586], [9.917, 10.602, 0.191], [8.028, 0.528, 5.325], [4.063, 1.558, 2.305], [8.215, 8.912, 0.441], [8.719, 7.494, 2.295], [3.079, 3.676, 2.89], [8.152, 4.186, 0.408], [0.405, 9.258, 2.17], [7.365, 5.513, 2.174], [5.543, 6.697, 10.526], [10.697, 2.507, 2.545], [0.997, 6.531, 7.853], [2.551, 3.044, 11.598], [9.838, 3.641, 7.528], [8.665, 11.103, 3.493], [6.077, 9.97, 0.726]]}}, "structure_relaxed_by_dft": {"cubic_cell_side_angstrom": 11.936, "positions_angstrom": {"B": [[0.752, 9.803, 4.042], [5.606, 7.268, 4.915], [11.304, 9.808, 7.186], [11.101, 6.803, 10.645], [1.751, 7.521, 10.768], [10.113, 1.671, 10.342], [11.759, 10.855, 1.117], [5.915, 10.05, 7.885], [10.92, 3.09, 10.59], [0.787, 5.978, 10.813], [1.763, 6.348, 0.377], [1.852, 10.798, 4.942], [9.742, 3.298, 4.102], [2.005, 9.057, 4.969], [5.557, 9.012, 4.866], [0.055, 8.451, 10.477], [2.826, 1.79, 8.216], [0.498, 7.129, 9.594], [11.799, 1.605, 9.98], [9.608, 3.161, 9.506], [6.074, 1.459, 2.187], [5.612, 8.143, 3.374], [1.338, 11.374, 0.466]], "H": [[11.076, 7.93, 11.362], [11.486, 8.825, 7.869], [6.685, 6.883, 5.263], [8.187, 8.003, 7.022], [6.701, 8.233, 2.867], [5.419, 6.845, 3.673], [5.719, 9.076, 7.214], [10.409, 4.263, 4.429], [10.236, 6.885, 6.505], [2.194, 10.51, 0.356], [1.031, 8.586, 11.386], [6.594, 9.512, 5.26], [3.763, 10.386, 6.866]], "Si": [[11.76, 1.098, 6.396], [3.543, 8.03, 9.793], [0.898, 2.299, 8.366], [9.316, 6.49, 9.651], [3.212, 4.96, 0.892], [3.328, 6.534, 7.875], [3.261, 4.253, 5.181], [8.197, 4.467, 10.0], [10.888, 9.456, 5.24], [7.623, 7.938, 10.324], [3.266, 2.198, 6.311], [3.422, 11.828, 4.02], [9.739, 1.999, 5.719], [0.898, 4.276, 5.244], [4.988, 0.994, 5.413], [11.167, 10.268, 10.169], [6.899, 1.543, 8.458], [6.32, 11.784, 6.915], [9.254, 1.233, 8.574], [7.279, 11.608, 10.293], [2.498, 11.748, 8.668], [3.822, 2.805, 9.661], [7.069, 2.107, 0.569], [7.632, 9.823, 8.867], [2.209, 7.837, 1.662], [4.298, 10.238, 9.15], [1.093, 2.434, 2.625], [6.665, 3.98, 8.264], [2.177, 1.16, 1.005], [3.942, 6.42, 5.596], [0.973, 11.049, 6.914], [8.86, 0.739, 11.637], [10.978, 7.232, 2.38], [9.77, 10.686, 8.277], [2.361, 7.303, 4.057], [0.22, 6.246, 4.173], [5.309, 6.107, 0.88], [8.979, 6.76, 7.302], [6.603, 2.009, 4.061], [3.792, 9.784, 5.526], [5.033, 11.334, 11.077], [7.985, 4.789, 6.512], [10.478, 3.765, 0.528], [10.594, 0.153, 2.355], [11.904, 11.656, 4.39], [6.606, 11.505, 2.372], [5.656, 1.632, 10.632], [0.735, 3.947, 10.478], [11.613, 5.839, 0.62], [0.091, 4.318, 7.426], [0.597, 7.855, 5.908], [4.698, 4.959, 9.05], [1.35, 1.972, 4.882], [0.873, 11.882, 10.439], [8.916, 8.958, 4.115], [7.822, 4.015, 4.192], [4.96, 10.175, 3.308], [4.538, 8.269, 1.597], [9.849, 10.625, 0.248], [8.005, 0.485, 5.298], [4.079, 1.6, 2.319], [8.172, 8.898, 0.49], [8.629, 7.439, 2.325], [3.079, 3.704, 2.892], [8.139, 4.183, 0.388], [0.353, 9.217, 2.162], [7.318, 5.447, 2.185], [5.465, 6.745, 10.532], [10.687, 2.53, 2.484], [0.981, 6.465, 7.823], [2.58, 3.054, 11.587], [9.794, 3.583, 7.507], [8.642, 11.142, 3.412], [6.027, 9.964, 0.706]]}}, "run_times": ["melt and quenches on learned NEPs in LAMMPS, and an anneal on PET-MAD-S 1.6, 6 runs (109 to 110 atoms): 2,637 to 3,086 s each on 4 vCPUs (Intel Xeon).", "r²SCAN+rVV10 relaxation in VASP, 6 runs (109 to 110 atoms): 388 to 834 s each on 16 vCPUs (AMD EPYC, Intel Xeon).", "r²SCAN response to a field in VASP, with no result, 3 runs: 36 to 61 s each on 16 vCPUs (AMD EPYC, Intel Xeon).", "r²SCAN+rVV10 elastic constants in VASP, 6 runs (109 to 110 atoms): 462 to 1,340 s each on 16 vCPUs (AMD EPYC, Intel Xeon).", "HSE06 levels in VASP, 4 runs (109 atoms): 65 to 79 s each on 16 vCPUs (AMD EPYC, Intel Xeon).", "r²SCAN optical spectrum in VASP, 4 runs (109 atoms): 239 to 583 s each on 16 vCPUs (AMD EPYC, Intel Xeon).", "r²SCAN response to a field in VASP (109 atoms): 789 s on 16 vCPUs (Intel Xeon).", "r²SCAN+rVV10 force constants in VASP (109 atoms): 378 s on 16 vCPUs (AMD EPYC)."]}